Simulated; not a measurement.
{"formula": "Mg2CdZnS4", "space_group": "I-42m", "property": "self-trapping of a carrier as a small polaron", "of": {"carrier": "hole"}, "method": {"name": "r²SCAN supercell at one k-point, searched from several distortions in PBEsol, with the carrier's self-interaction avoided by taking its energy from an orbital of the distorted, neutral cell and its forces from a run with a twentieth of it, and corrected for the cell's size", "program": "VASP 6.6.1, with our DFT code for the permittivities, and pydefect 0.10.1 for the correction", "known_error": "In 34 cases in oxides and halides, of which only three were free holes, it agreed with measurement on whether a carrier traps itself."}, "notes": ["A starting distortion around a single atom was calculated for S, and for no other element.", "The remaining notes are on the crystal's structure and ground state.", "The gap in r²SCAN is typically 20 to 30% too narrow, by our tests."], "structure": {"cell": {"a": 5.669, "c": 11.184}, "sites": [["Mg", "4d", 0, 0.5, 0.25], ["Cd", "2a", 0, 0, 0], ["Zn", "2b", 0, 0, 0.5], ["S", "8i", 0.2348, 0.2348, 0.3748]], "relaxed_in": "r²SCAN", "starting_structure": "a calculated one from the Alexandria database"}, "values": {"trapping_energy_eV": 0.0}, "ground_state": {"method": "r²SCAN", "program": "our DFT code", "energy_above_hull_meV_per_atom": 22, "magnetic_order": "none"}, "notes_on_the_results": {"notes": ["The supercell has 48 atoms, and its images lie 10.6 Å apart. In that cell, at one mean-value k-point, away from Γ, VASP relaxed three starting distortions with PBEsol, and then with r²SCAN the two lowest that stayed localised. In r²SCAN, at that k-point, the undistorted cell's highest filled orbital is 82% on S, 10% on Zn and 7% on Cd, counting only what lies within spheres about the atoms.", "No self-trapped hole was found. Held on a single S (one with 1 Cd, 2 Mg and 1 Zn neighbours), it costs 0.12 eV more than a free hole at the valence-band top, and is on the verge of spreading out. So the trapping energy is given as 0. A large polaron, wider than the cell, isn't ruled out."]}, "run_times": {"this_property": ["Our DFT code, r²SCAN single point (8 atoms, 75 k-points): 8 s on 4 vCPUs (AMD EPYC).", "Our DFT code, r²SCAN DFPT Γ-point phonons, permittivity and Born charges with their ground state (8 atoms, 75 k-points, further k-points of its own for the field's response): 15 s on 16 vCPUs (AMD EPYC).", "pydefect, finite-size charge corrections, 5 runs: 3 to 4 s each on 4 vCPUs (Intel Xeon), summing to 16 s."]}}